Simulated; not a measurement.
{"formula": "U3Si", "space_group": "I4/mcm", "property": "a structure, formation energy and energy above competing phases from up to four learned potentials", "method": {"name": "a look by learned potentials, starting from the crystal as relaxed in r²SCAN", "program": "UPET 0.3.1; MACE 0.3.16; ASE 3.30", "run_in": "the learned potential PET-OMATPES", "as_run": ["Learned potentials relaxed the crystal again, with its symmetry kept, so the structure and all values here come from their relaxations and not from DFT's. They give no moments and no gap. This is PET-OMATPES's structure."], "in_general": "Up to four learned potentials, and not DFT, relax the crystal, its elements and its likeliest competing phases: PET-MAD 1.6 and PET-OMATPES, which learned r²SCAN, and PET-OMat and MACE-MPA-0, which learned PBE. The first that suits it gives the values. None has dispersion or tells magnetic orders apart. For nine in ten dense, nonmagnetic crystals, volume was within 1% of r²SCAN's, and energy above competing phases within 25 meV per atom. ASE relaxes each structure, and our own scripts compare their energies. A gas is taken as a solid, with a fixed correction to r²SCAN's gas in the potentials that learned that functional."}, "notes": ["potential | learned from | space group | volume (Å³ per atom) | formation energy (eV per atom) | height above the lowest mixture (meV per atom) | height above the formula's lowest other listed structure (meV per atom)", "PET-MAD is left out, since it didn't learn U soundly.", "Fixed settings of the potentials' relaxations of a crystal and its competing phases, unless a run says otherwise: BFGS moves the atoms and the cell together, in steps of up to 0.15 Å, until the forces are under 0.003 eV/Å or ten energies in a row lie within 0.04 meV per atom. It stops after 300 steps, or fewer in a cell of over 20 atoms, and has then settled only if its energy moved by under 2 meV per atom in the last fifth of those steps."], "structure": {"cell": {"a": 5.971, "c": 8.553}, "sites": [["U", "4b", 0, 0.5, 0.25], ["U", "8h", 0.2199, 0.7199, 0], ["Si", "4a", 0, 0, 0.25]], "relaxed_in": "r²SCAN", "starting_structure": "a measured one from the Crystallography Open Database"}, "values": {"volume_in_a_learned_potential_at_its_own_relaxed_structure_in_Å³_per_atom": 19.03, "formation_energy_in_a_learned_potential_at_its_own_relaxed_structures_in_eV_per_atom": -0.262, "energy_above_competing_phases_in_a_learned_potential_at_its_own_relaxed_structures_in_meV_per_atom": -38}, "notes_on_the_results": {"notes": ["Learned potentials relaxed the crystal again, with its symmetry kept, so the structure and all values here come from their relaxations and not from DFT's. They give no moments and no gap. This is PET-OMATPES's structure.", "Relaxed U₃Si: space group I4/mcm, 8 atoms in the primitive cell, 19.03 Å³ per atom, 16.19 g/cm³", "{\"group\": \"I4/mcm\", \"cell\": {\"a\": 5.982, \"c\": 8.509}, \"sites\": [[\"U\", \"4b\", 0, 0.5, 0.25], [\"U\", \"8h\", 0.2221, 0.7221, 0], [\"Si\", \"4a\", 0, 0, 0.25]]}", "Neighbours: U1 has 8 U (4 at 2.84 and 4 at 3.17 Å) and 4 Si at 2.99 Å [cuboctahedron]. U2 has 8 U (2 at 2.84, 4 at 3.01 and 2 at 3.17 Å) and 4 Si at 3.01 Å [cuboctahedron]. Si has 12 U (4 at 2.99 and 8 at 3.01 Å) [cuboctahedron].", "PET-OMATPES | r²SCAN | I4/mcm | 19.03 | −0.262 | −38 | 0", "PET-OMat | PBE | I4/mcm | 19.09 | −0.262 | −10 | 2", "MACE-MPA-0 | PBE | I4/mcm | 18.93 | −0.229 | −33 | 1", "Each potential's energies are on its own scale. It relaxed the elements too, and the listed phases that were likeliest to compete: 3 compounds of other formulas and 2 other structures of this formula. In PET-OMATPES the energy above these competing phases is −38 meV per atom, which is the height above the mixture. The crystal lies within 5 meV per atom of the lowest other listed structure in that potential, which counts as a tie.", "In PET-OMATPES and MACE-MPA-0, the lowest mixture is 75% U₂Si (from our own calculations, space group C2/c) and 25% elemental U (space group Cmcm), by atoms. In PET-OMat, it is 62% U₄Si (from Alexandria, space group I4/m) and 38% U₂Si (from our own calculations, space group C2/c), by atoms. In each potential, the formula's lowest other listed structure is U₃Si (from the Materials Project, space group I4/mmm).", "Relaxing the crystal took 8 steps in PET-OMATPES (from PET-OMat's result), 8 steps in PET-OMat and 8 steps in MACE-MPA-0."]}, "run_times": {"this_calculation": ["The learned potentials MACE-MPA-0, PET-OMat and PET-OMATPES, relaxation in each, 9 runs: from 14 s (4 atoms) to 36 s (8 atoms) on 4 vCPUs, summing to 4.5 min.", "The learned potentials MACE-MPA-0, PET-MAD, PET-OMat and PET-OMATPES, relaxation in each (2 atoms): 22 s on 4 vCPUs (AMD EPYC).", "Together these used 19 vCPU-minutes."]}}